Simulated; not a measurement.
{"kind": "a ferroelectric domain wall's energy and its barrier to moving", "material": "BaTiO₃", "phase": "the tetragonal perovskite (P4mm), whose non-polar parent is cubic", "condition": "a bulk crystal strained across its polar axis, by −3% in both directions, with c relaxed, as in a film", "wall": "180° wall on (110)", "method": "Plane-wave PAW DFT at 0 K, with no applied field and no zero-point energy, in our DFT code, whose builds are named with the runs below. The main method is r²SCAN+rVV10, on whose forces the structures were relaxed. The periodic cell has 55 sites and two walls, and is 30 Å long. Its first two vectors are the single domain's, and its third was free, under that domain's own stress, so that the energies are enthalpies. The two domains were joined at a plane and relaxed, from 2 starts. The learned potential PET-MAD then relaxed 15 shaken or shifted copies of one wall, and found no other low form that passed our tests. The step is a climbing elastic band of 5 images, on which one wall moves by 2.72 Å to its next like place, everywhere at once. PET-MAD relaxed 2 starting paths, and DFT 1 of them, with steps that the potential proposed. All that was done again in r²SCAN and PBEsol, each from its own relaxed crystal. The values in LDA and HSE06 are single points on the main method's structures, which tend to agree better than separate relaxations would. In one test such points' barriers in the LDA and HSE06 changed by 15 mJ/m² with the cell's length, or about a fifth of a typical 180° wall's. Our DFT code's energies are on a 6×4×1 k-mesh through Γ, where the relaxations had it shifted, at a cutoff of 540 eV (510 in HSE06). Its search for lower electronic states was on for each of those points, which were closed shells, without spin. A real wall moves far more easily, by small nuclei and with the help of heat.", "numerical_checks": "In a few early wurtzites and PbTiO₃, VASP's wall energies and barriers on the same structures lay within 3% of these. In 19 walls a search three times as wide changed no energy by over 0.1%, and lowered no barrier by over 3.4 mJ/m² (7%). In short cells of 17 wurtzites and PbTiO₃ the RPA's wall energies lay 3 to 14% over r²SCAN's, and its barriers within 9%. In AgI, CuI and CuBr its energies were 25 to 290% higher, and its barriers up to 41%. In nine fluorites its energies lay within 3%, but for the Pbca wall's, which were about 10 mJ/m² (35 to 71%) lower, and its barriers were up to 54% higher. In longer cells GaN's values moved by under 1%, and the energy and barrier of PbTiO₃'s 90° wall by 1.5 and 11%.", "series": ["The 180° wall on (110), in bulk BaTiO₃ that is strained across its polar axis, changing the biaxial strain"], "lab_check": "No measured barrier or binding energy was found, nor any directly measured wall energy, so those are unchecked. The check on walls' widths was missed. In the main method PbTiO₃'s 90° wall has a width 2ξ of 3.5 Å, against 10 to 15 Å imaged at room temperature (65 to 77% less), and its energy of 70 mJ/m² is 40% above an estimate from those images (both as quoted in arXiv:cond-mat/0109257). Its 180° wall on SrTiO₃'s lattice goes from −90% to +90% in 1.4 cells, against 2 to 3 (arXiv:2209.01912). BaTiO₃'s 90° wall couldn't be compared, since its unstrained tetragonal phase is unstable at 0 K. PbTiO₃'s c/a is 1.086 in the main method and 1.167 in plain r²SCAN, against 1.064 at room temperature (2 and 10% more; doi:10.1107/S2052520616005114). Fe paired with an oxygen vacancy pins walls more than Nb does, as the hardening of PZT suggests (PMC5458888).", "wall_energy_mJ_per_m2": {"r²SCAN+rVV10": 40.3, "r²SCAN": 52.3, "PBEsol": 42.8, "LDA": 43.9, "HSE06": 41.8}, "barrier_to_one_step_mJ_per_m2": {"r²SCAN+rVV10": 112.8, "r²SCAN": 175.6, "PBEsol": 109.6, "LDA": 128.5, "HSE06": 138.5}, "agreement": "The methods agree on the sign of the wall's energy, and span 23% of the largest value. The methods agree on the sign of the barrier, and span 38% of the largest value.", "frame": "The wall lies in the xy plane, with the domain A above it and B below, and a step moves it upwards, so that B grows. From the non-polar parent, A's cations are shifted against its anions towards +x, and B's towards −x, and at a 90° wall both towards +z as well. A row is a line of atoms along x.", "in_r²SCAN+rVV10": {"single_domain": {"lattice_Å": {"a": 3.848, "c": 4.283}, "tensile_stress_GPa": {"a": -9.1, "c": 0.0}, "change_of_polarisation_as_the_wall_passes_by_Berry_phases_µC_per_cm2": 107.1}, "expansion_across_the_wall_pm": 1, "offset_of_A's_Ti_lattice_from_B's_along_x_and_y_pm": [33, 0], "width_2ξ_of_a_tanh_profile_Å": 3.0, "largest_polar_shift_along_y_in_the_wall_Å": 0.0, "rows_across_the_wall": {"columns": "element, height above the wall (Å), shift along x (Å) from the middle of its 12 or 6 oxygens", "rows": ["Ba -6.8 -0.188", "Ti -6.8 -0.271", "Ba -4.1 -0.190", "Ti -4.1 -0.269", "Ba -1.4 -0.097", "Ti -1.4 -0.247", "Ba 1.4 0.097", "Ti 1.4 0.247", "Ba 4.1 0.189", "Ti 4.1 0.268", "Ba 6.8 0.188", "Ti 6.8 0.271"]}, "bonds_and_charges": {"about": "An ion's neighbours are the counter-ions within 1.27 times the mean of its three shortest bonds.", "in_a_domain": {"Ba": {"ions_by_number_of_neighbours": {"12": 1}, "shortest_mean_longest_bond_Å": [2.732, 2.831, 2.998], "least_and_most_Bader_charge": [1.57, 1.57]}, "Ti": {"ions_by_number_of_neighbours": {"5": 1}, "shortest_mean_longest_bond_Å": [1.809, 1.913, 1.939], "least_and_most_Bader_charge": [2.28, 2.28]}, "O": {"least_and_most_Bader_charge": [-1.29, -1.27]}}, "within_2.9_Å_of_the_wall": {"O": {"least_and_most_Bader_charge": [-1.29, -1.27]}, "Ba": {"ions_by_number_of_neighbours": {"12": 2}, "shortest_mean_longest_bond_Å": [2.728, 2.83, 2.97], "least_and_most_Bader_charge": [1.57, 1.57]}, "Ti": {"ions_by_number_of_neighbours": {"5": 2}, "shortest_mean_longest_bond_Å": [1.819, 1.913, 1.938], "least_and_most_Bader_charge": [2.28, 2.28]}}, "the_same_at_the_top_of_the_step": {"Ba": {"ions_by_number_of_neighbours": {"12": 3}, "shortest_mean_longest_bond_Å": [2.703, 2.829, 2.992], "least_and_most_Bader_charge": [1.56, 1.56]}, "Ti": {"ions_by_number_of_neighbours": {"5": 2, "6": 1}, "shortest_mean_longest_bond_Å": [1.813, 1.944, 2.143], "least_and_most_Bader_charge": [2.28, 2.32]}, "O": {"least_and_most_Bader_charge": [-1.35, -1.27]}}}, "step": {"wall's_area_in_the_cell_Å2": 23.3, "images'_energies_meV": [0, 10, 67, 137, 164, 76, 0], "share_of_the_step's_dipole_by_formal_charges": [0.0, 0.1, 0.24, 0.38, 0.5, 0.74, 1.0], "furthest_move": "Ti, by 0.35 Å", "field_that_would_tilt_every_image_below_the_start_to_first_order_MV_per_cm": 8.6}}, "in_r²SCAN": {"lattice_Å": {"a": 3.853, "c": 4.374}, "tensile_stress_GPa": {"a": -7.8, "c": 0.0}, "change_of_polarisation_as_the_wall_passes_by_Berry_phases_µC_per_cm2": 120.5, "width_2ξ_Å": 3.0}, "in_PBEsol": {"lattice_Å": {"a": 3.837, "c": 4.272}, "tensile_stress_GPa": {"a": -8.6, "c": 0.0}, "change_of_polarisation_as_the_wall_passes_by_Berry_phases_µC_per_cm2": 110.7, "width_2ξ_Å": 3.0}, "band_edges": {"about": "On the k-mesh, with the potentials lined up in the middles of the domains.", "r²SCAN+rVV10": {"gap_of_a_single_domain_eV": 2.359, "gap_of_the_cell_with_walls_eV": 2.341, "shifts_of_its_valence_and_conduction_edges_eV": [0.01, -0.01]}, "HSE06": {"gap_of_a_single_domain_eV": 3.478, "gap_of_the_cell_with_walls_eV": 3.455, "shifts_of_its_valence_and_conduction_edges_eV": [0.01, -0.02]}}, "structure_in_r²SCAN+rVV10": {"about": "The atoms within 5.5 Å of the plane where the domains were joined, in Å.", "cell": [[4.283, 0.0, 0.0], [0.0, 5.442, 0.0], [0.0, 2.721, 29.948]], "atoms": ["O 2.202 1.259 -5.443", "O 2.203 3.980 -5.443", "Ba -0.100 2.619 -4.084", "Ti 1.964 -0.101 -4.083", "O 0.154 -0.102 -4.081", "O 2.200 3.982 -2.720", "O 2.200 1.257 -2.720", "Ba -0.060 -0.101 -1.355", "Ti 1.955 2.620 -1.366", "O 0.136 2.620 -1.372", "O 2.128 1.259 0.002", "O 2.128 3.980 0.003", "Ba 0.033 2.619 1.361", "Ti 2.301 5.341 1.371", "O -0.164 5.341 1.377", "O 2.056 3.978 2.726", "O 2.056 1.261 2.726", "Ba 0.072 5.341 4.089", "Ti 2.291 2.620 4.088", "O -0.182 2.620 4.086", "O 2.053 1.259 5.449", "O 2.053 3.980 5.449"]}, "run_times": ["r²SCAN+rVV10 relaxation of the unit cell in our DFT code, with starts or steps proposed by the learned potential PET-MAD, and its Berry phases, 2 runs (5 atoms): 33 to 47 s each on 8 vCPUs (AMD EPYC).", "r²SCAN+rVV10 relaxations and elastic bands of a clean wall in our DFT code, with starts or steps proposed by the learned potential PET-MAD (55 atoms): 701 s on 8 vCPUs (AMD EPYC).", "r²SCAN+rVV10 single points in our DFT code, with a search for lower electronic states (55 atoms): 237 s on 16 vCPUs (Intel Xeon).", "LDA single points in our DFT code, with a search for lower electronic states (55 atoms): 51 s on 16 vCPUs (AMD EPYC).", "HSE06 single points in our DFT code, with a search for lower electronic states (55 atoms): 46 s on one H200.", "r²SCAN relaxation of the unit cell in our DFT code, with starts or steps proposed by the learned potential PET-MAD, and its Berry phases, 2 runs (5 atoms): 33 to 40 s each on 8 vCPUs (AMD EPYC).", "r²SCAN relaxations and elastic bands of a clean wall in our DFT code, with starts or steps proposed by the learned potential PET-MAD (55 atoms): 778 s on 8 vCPUs (AMD EPYC).", "r²SCAN single points in our DFT code, with a search for lower electronic states (55 atoms): 137 s on 16 vCPUs (AMD EPYC).", "PBEsol relaxation of the unit cell in our DFT code, with starts or steps proposed by the learned potential PET-MAD, and its Berry phases, 2 runs (5 atoms): 43 to 48 s each on 8 vCPUs (AMD EPYC).", "PBEsol relaxations and elastic bands of a clean wall in our DFT code, with starts or steps proposed by the learned potential PET-MAD (55 atoms): 597 s on 8 vCPUs (AMD EPYC).", "PBEsol single points in our DFT code, with a search for lower electronic states (55 atoms): 63 s on 8 vCPUs (AMD EPYC)."]}